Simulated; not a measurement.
{"formula": "Cs2BaIn2Br6", "space_group": "C2/m", "property": "electric field gradients and quadrupole couplings", "method": {"name": "r²SCAN+rVV10", "program": "dft", "known_error": "In our tests on 74 crystals, 83 quadrupole couplings of various elements lay typically 10% from the measured ones, and within 25% four times in five, though small ones can be far off."}, "notes": ["The gradients are for atoms at rest. Vzz is the tensor's principal value of largest size. A coupling is the size of eQVzz/h, for the isotope's tabulated quadrupole moment Q (Stone, IAEA, INDC(NDS)-0833, 2021). A site's number counts its element's sites in the structure's order.", "Spin–orbit coupling is left out, which can move the gradients at and beside In. In our tests it moved some heavy elements' by next to nothing, and Bi's in Bi₂Se₃ by over half.", "The remaining notes are on the crystal's structure and ground state.", "The gap of a halide in r²SCAN+rVV10 is typically 25 to 35% too narrow, by our tests."], "structure": {"cell": {"a": 15.737, "b": 8.046, "c": 7.987, "beta": 108.68}, "sites": [["Cs", "4i", 0.2756, 0, 0.7967], ["Ba", "2a", 0, 0, 0], ["In", "4i", 0.3932, 0, 0.4342], ["Br", "4i", 0.1928, 0, 0.305], ["Br", "8j", 0.0967, 0.2603, 0.8232]], "relaxed_in": "r²SCAN+rVV10", "starting_structure": "a calculated one from the Alexandria database"}, "values": {"sites": {"Cs": {"Vzz_1e21_V_per_m2": -2.88, "asymmetry": 0.65, "isotope": "133Cs", "quadrupole_coupling_size_MHz": 0.238, "highest_NQR_line_MHz": 0.049}, "Ba": {"Vzz_1e21_V_per_m2": -5.58, "asymmetry": 0.04, "isotope": "137Ba", "quadrupole_coupling_size_MHz": 31.9, "highest_NQR_line_MHz": 15.9}, "In": {"Vzz_1e21_V_per_m2": -5.82, "asymmetry": 0.76, "isotope": "115In", "quadrupole_coupling_size_MHz": 109, "highest_NQR_line_MHz": 17.2}, "Br1": {"Vzz_1e21_V_per_m2": 10.7, "asymmetry": 0.28, "Vzz_axis": "towards a neighbouring In", "isotope": "79Br", "quadrupole_coupling_size_MHz": 80.0, "highest_NQR_line_MHz": 40.5}, "Br2": {"Vzz_1e21_V_per_m2": 13.6, "asymmetry": 0.13, "Vzz_axis": "towards a neighbouring In", "isotope": "79Br", "quadrupole_coupling_size_MHz": 101, "highest_NQR_line_MHz": 50.8}}}, "ground_state": {"method": "r²SCAN+rVV10", "program": "dft", "energy_above_hull_meV_per_atom": 109, "magnetic_order": "none"}, "notes_on_the_results": {"notes": ["By Löwdin's projections, Br1's p orbital along the axis of Vzz holds 1.73 electrons, and the two across it 1.86 each on average; Br2's p orbital along the axis of Vzz holds 1.70 electrons, and the two across it 1.85 each on average. These counts move charge from anions to cations, so they compare only between sites with like neighbours, and to about 0.03 electron. In our tests an imbalance of under 0.2 electron followed the gradient poorly."]}, "run_times": {"this_property": ["r²SCAN+rVV10 single point with electric field gradients (11 atoms, 84 k-points): 19 s on 16 vCPUs (Intel Xeon).", "r²SCAN+rVV10 single point (11 atoms, 84 k-points): 18 s on 16 vCPUs (Intel Xeon).", "Together these used 9.9 vCPU-minutes."]}}